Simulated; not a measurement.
{"formula": "C16H20S2", "space_group": "C222_1", "property": "refractive index and optical absorption", "method": {"name": "r²SCAN+rVV10 by independent particles, moved to HSE06's gap, without excitons, local fields, phonons or spin–orbit coupling", "program": "dft", "known_error": "In our tests on three crystals of molecules or rare-gas atoms the refractive index was 6 to 9% too high, partly because their relaxed cells are denser than the measured ones."}, "notes": ["The onsets rest on HSE06's gap, which is too narrow in such crystals, and leave out excitons, which lower a real edge and so take back much of that error, or reverse it. In our two tests, that gap lay 0.3 and 0.4 eV above the measured edge of absorption."], "caution": "Some of these results are doubtful; see the notes after them.", "structure": {"cell": {"a": 7.405, "b": 9.689, "c": 18.004}, "sites": [["C", "8c", 0.0397, 0.1424, 0.3763], ["C", "8c", 0.0875, 0.0019, 0.4113], ["C", "8c", 0.1037, 0.4343, 0.9237], ["C", "8c", 0.1411, 0.0965, 0.6526], ["C", "8c", 0.1342, 0.4019, 0.8433], ["C", "8c", 0.1955, 0.4634, 0.1948], ["C", "8c", 0.2091, 0.2028, 0.3381], ["C", "8c", 0.2503, 0.018, 0.461], ["H", "8c", 0.0106, 0.213, 0.0812], ["H", "8c", 0.0278, 0.0401, 0.9416], ["H", "8c", 0.0125, 0.3617, 0.8168], ["H", "8c", 0.025, 0.1097, 0.6894], ["H", "8c", 0.0699, 0.1265, 0.1637], ["H", "8c", 0.0834, 0.3903, 0.1951], ["H", "8c", 0.1742, 0.1978, 0.6296], ["H", "8c", 0.1832, 0.2247, 0.2795], ["H", "8c", 0.2292, 0.4855, 0.2528], ["H", "8c", 0.2485, 0.2999, 0.3644], ["S", "8c", 0.1077, 0.4125, 0.5329]], "relaxed_in": "r²SCAN+rVV10", "starting_structure": "a measured one from the Crystallography Open Database"}, "values": {"refractive_index_at_long_wavelengths": 1.79, "electronic_permittivity": 3.19, "refractive_index_at_589_nm": 1.82, "refractive_index_at_589_nm_by_polarisation": {"along a": 1.86, "along b": 1.76, "along c": 1.85}, "birefringence_at_long_wavelengths": 0.09, "birefringence_at_589_nm": 0.099, "abbe_number": 25, "onset_of_direct_absorption_at_1_per_μm_eV": 2.94, "onset_above_band_gap_eV": 0.18, "onset_of_direct_absorption_at_10_per_μm_eV": 4.64, "direct_absorption_at_589_nm_per_μm": 0, "efficiency_of_an_ideal_solar_cell_0.5_μm_thick_by_direct_absorption_percent": 3.9}, "ground_state": {"method": "r²SCAN+rVV10", "program": "dft", "energy_above_hull_meV_per_atom": 116, "magnetic_order": "none"}, "notes_on_the_results": {"notes": ["Every transition is moved up by 0.87 eV, which makes the least direct gap 2.76 eV, as in HSE06. That is also its band gap.", "The transition across r²SCAN+rVV10's least direct gap, at Γ, is weak: its Kane energy 2|p|²/m is 0.03 eV, as a mean over polarisations (0.00 along a, 0.00 along b and 0.10 along c). That is summed over the 2 transitions within about 0.03 eV of the lowest. No transition at that point up to 3.0 eV higher has a mean Kane energy of 1 eV.", "Some polarisation reaches 1 per μm at 2.79 eV, but from 3.39 to 4.39 eV none does, and only at 4.69 eV do they all. By axis, it is first reached at 4.58 eV along a, 3.05 eV along b and 2.79 eV along c. In between, the strongest absorption falls back to 0.00 per μm, at 3.54 eV.", "Up to 10 eV, the mean ε₂, smoothed by 0.1 eV, has 5 peaks, of which the lowest in energy and the most prominent are 0.18 at 3.1 eV, 2.1 at 4.8 eV, 2.2 at 6.5 eV and 3.1 at 7.0 eV.", "Sunlight (AM1.5G) offers 3.4 mA/cm² above the band gap of 2.76 eV, of which a film 500 nm thick on a mirror, with no reflection at its front, absorbs 1.7. With only the radiative loss of a perfect absorber with that gap, a film's efficiency would be 3.9%.", "A weaker band lies below the main absorption, and the onset at 1 per μm may be either's.", "The remaining notes are on the crystal's structure and ground state.", "In our tests on crystals of molecules, so narrow a gap in r²SCAN+rVV10 was typically 25 to 40% narrower than HSE06's, which may itself be too narrow."]}, "run_times": {"this_property": ["HSE06 single point with band energies (76 atoms, 16 k-points, bands at 3 k-points): 39 s on 32 vCPUs (AMD EPYC).", "r²SCAN+rVV10 single point with independent-particle optics (76 atoms, 30 k-points, 264 bands, k·p interpolation between the k-points): 63 s on 16 vCPUs (AMD EPYC).", "r²SCAN+rVV10 single point with independent-particle optics (76 atoms, 30 k-points, 1 k-point for the optics, 95 empty bands): 33 s on 16 vCPUs (AMD EPYC).", "Together these used 46 vCPU-minutes."]}}